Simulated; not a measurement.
{"formula": "Ba2Ir3O9", "space_group": "I23", "property": "a calculation that gave no result", "of": {"calculation": "the vibrations' shifts with pressure"}, "method": {"name": "the vibrations' shifts with pressure, for the crystal as relaxed in r²SCAN", "program": "dft"}, "notes": ["The remaining notes are on the crystal's structure and ground state.", "Without a U, r²SCAN can turn an insulating oxide or halide with moments into a metal.", "The magnetic orders were compared without spin–orbit coupling, which is strong on Ir, and can change which is lowest.", "r²SCAN can give a metal moments that are too large, or that the real one lacks, and can choose the wrong order."], "caution": "The crystal's structure or ground state is in some doubt; see the notes after the results.", "structure": {"cell": {"a": 9.455}, "sites": [["Ba", "8c", 0.1893, 0.1893, 0.1893], ["Ir", "12e", 0.3435, 0.5, 0], ["O", "12d", 0.3594, 0, 0], ["O", "24f", 0.0154, 0.3433, 0.7053]], "relaxed_in": "r²SCAN", "starting_structure": "a calculated one from the Materials Project"}, "ground_state": {"method": "r²SCAN", "program": "dft", "energy_above_hull_meV_per_atom": 0, "magnetic_order": "antiferromagnetic"}, "notes_on_the_results": {"notes": ["It was stopped before it finished.", "The remaining notes are on the crystal's structure and ground state.", "In its magnetic order, a distortion shifts atoms by up to 0.02 Å, which is averaged out in the structure that is given.", "Spin–orbit coupling takes the ground state's density of states at the Fermi level from 0.33 to 0.49 per eV per atom.", "Spin–orbit coupling takes the ground state's largest spin moment from 0.42 to 0.13 μB."]}, "run_times": {"this_calculation": ["r²SCAN relaxation in a fixed cell, 7 runs (56 atoms, 108 k-points, spin-polarised): from 4.6 min (4 steps) to 14 min (7 steps) on 16 vCPUs, summing to 59 min.", "r²SCAN finite-difference Γ-point phonons with their ground state, unfinished (56 atoms, 108 k-points, spin-polarised): 20 h on 16 vCPUs (AMD EPYC).", "Together these used 336 vCPU-hours."]}}